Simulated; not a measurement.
{"formula": "NiO2", "space_group": "P-3m1", "property": "point defect", "of": {"defect": "O vacancy"}, "method": {"name": "DD-RSH-CAM supercell at one k-point, with the atoms held where r²SCAN+rVV10 left them after a search in PBEsol, and corrected for its size", "program": "VASP 6.6.1, with our DFT code for the band gap and the permittivities, and pydefect 0.10.1 for the correction", "known_error": "Seven anion vacancies' levels were 0.2 eV from measured ones on average."}, "notes": ["Charges from +2 to −2 were calculated, in a supercell of 72 atoms whose images lie 9.6 Å apart. There, at one mean-value k-point, away from Γ, VASP relaxed eleven defect structures with PBEsol, and then, with r²SCAN+rVV10, the best at each charge that the defect held. A relaxation stops, often at its first step in the second functional, once it is predicted to gain under 4 meV more in the first or 8 meV in the second, and that gain is counted. One that runs out of steps may have up to 50 meV left. The size correction (after Kumagai and Oba) uses a static permittivity of 4.5 to 17.9 by axis.", "VASP then ran DD-RSH-CAM on three of the defect's structures and on the perfect cell, with the atoms held. Those are the states that were stable in r²SCAN or might become so, and the hybrid hasn't tested any other charge. The valence-band top is the perfect cell's highest level, moved by r²SCAN's step from its k-point to the true top, and the gap of 2.9 eV is DD-RSH-CAM's by our DFT code. DD-RSH-CAM's share of exact exchange falls from 100% at short range to 10% at long range, which is the inverse of the crystal's electronic permittivity, and is half way between at 0.3 Å. Where a band edge is made of d levels whose shell isn't full, DD-RSH-CAM's gap can be far too wide: by 1 to 3 eV in the monoxides from MnO to NiO (Liu et al., 2020, J. Phys.: Condens. Matter 32, 015502). In our tests it is 0.7 eV too wide in TiO₂, whose shell is empty, and in LiCoO₂, whose cobalt has no moment, it is 6.5 eV where HSE06 gives 4.2.", "The host's Ni may turn high-spin beside a defect, which wasn't sought, so lower states may have been missed.", "The remaining notes are on the crystal's structure and ground state.", "The gap in r²SCAN+rVV10 is typically 20 to 30% too narrow, by our tests."], "caution": "Some of these results are doubtful; see the notes after them.", "values": {"stable_charges": null, "transition_levels": null}, "structure": {"cell": {"a": 2.772, "c": 4.335}, "sites": [["Ni", "1a", 0, 0, 0], ["O", "2d", "1/3", "2/3", 0.2168]], "relaxed_in": "r²SCAN+rVV10", "starting_structure": "a guess, made by putting other elements into another crystal's structure, and relaxing or resizing it with learned potentials"}, "ground_state": {"method": "r²SCAN+rVV10", "program": "our DFT code", "energy_above_hull_meV_per_atom": 19, "magnetic_order": "none"}, "notes_on_the_results": {"notes": ["Its levels in DD-RSH-CAM aren't settled, since not every run finished soundly.", "Counting from the valence-band top, the study from r²SCAN+rVV10's energies, in HSE06's gap of 2.5 eV, has (0/−1) at 1.78 eV. That puts (0/−1) 0.71 eV below HSE06's conduction-band bottom.", "These further numbers aren't settled. By DD-RSH-CAM's own states, at 0 and −2, the charge is −2 throughout the gap.", "The remaining notes are on the crystal's structure and ground state.", "The crystal's relaxation began in space group C2/m with 3 atoms in the primitive cell, and ended within 0.03 Å of the higher symmetry of space group P-3m1."]}, "run_times": {"this_property": ["Our DFT code, r²SCAN DFPT permittivity and Born charges with their ground state (3 atoms, 726 k-points, 864-point k-mesh for the field's response in a reduced basis, 2,048-point k-mesh for the sum of the electric susceptibility): 34 s on 16 vCPUs (AMD EPYC).", "Our DFT code, RPA@r²SCAN dielectric matrix at one q-point with its ground state (3 atoms, 18 k-points, 259 empty bands, 150 eV screening cutoff): 3 s on 4 vCPUs (AMD EPYC).", "Our DFT code, DD-RSH-CAM single point (3 atoms, 600 k-points): 18 s on 16 vCPUs (AMD EPYC).", "Our DFT code, DD-RSH-CAM's screened stand-in single point with band energies (3 atoms, 600 k-points, bands at 7 k-points): 20 s on 16 vCPUs (AMD EPYC).", "Our DFT code, r²SCAN single point, 2 runs (3 atoms): 4 s (288 k-points) and 8 s (1,296 k-points) on 4 vCPUs (AMD EPYC).", "Our DFT code, r²SCAN single point with band energies, 4 runs (3 atoms): from 4 s (288 k-points, bands at 54 k-points) to 8 s (288 k-points, bands at 518 k-points) on 4 vCPUs (AMD EPYC), summing to 23 s.", "Our DFT code, HSE06 single point with band energies (3 atoms, 600 k-points, bands at 7 k-points): 34 s on 16 vCPUs (AMD EPYC).", "Our DFT code, r²SCAN DFPT Γ-point phonons, permittivity and Born charges with their ground state (3 atoms, 726 k-points, 864-point k-mesh for the field's response in a reduced basis, 2,048-point k-mesh for the sum of the electric susceptibility): 57 s on 16 vCPUs (AMD EPYC).", "pydefect, finite-size charge corrections, 13 runs: 2 to 3 s each on 4 vCPUs, summing to 27 s.", "Its runs, timed or not, include those on the perfect crystal, and the semilocal search for the defect's structures."]}}